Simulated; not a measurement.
{"formula": "CsInS2", "space_group": "C2/c", "property": "electric field gradients and quadrupole couplings", "method": {"name": "r²SCAN+rVV10", "program": "dft", "known_error": "In our tests on 74 crystals, 83 quadrupole couplings of various elements lay typically 10% from the measured ones, and within 25% four times in five, though small ones can be far off."}, "notes": ["The gradients are for atoms at rest. Vzz is the tensor's principal value of largest size. A coupling is the size of eQVzz/h, for the isotope's tabulated quadrupole moment Q (Stone, IAEA, INDC(NDS)-0833, 2021). A site's number counts its element's sites in the structure's order.", "Spin–orbit coupling is left out, which can move the gradients at and beside In. In our tests it moved some heavy elements' by next to nothing, and Bi's in Bi₂Se₃ by over half.", "The remaining notes are on the crystal's structure and ground state.", "The gap in r²SCAN+rVV10 is typically 20 to 30% too narrow, by our tests."], "caution": "Some of these results are doubtful; see the notes after them.", "structure": {"cell": {"a": 11.171, "b": 11.171, "c": 16.389, "beta": 99.84}, "sites": [["Cs", "8f", 0.036, 0.1875, 0.3925], ["Cs", "8f", 0.2143, 0.4379, 0.1072], ["In", "8f", 0.103, 0.1881, 0.665], ["In", "8f", 0.1455, 0.4365, 0.8352], ["S", "4e", 0, 0.4291, 0.25], ["S", "4e", 0, 0.9462, 0.25], ["S", "8f", 0.0446, 0.3123, 0.9286], ["S", "8f", 0.2058, 0.0625, 0.573], ["S", "8f", 0.2414, 0.1877, 0.2498]], "relaxed_in": "r²SCAN+rVV10", "starting_structure": "a calculated one from the Materials Project"}, "values": {"sites": {"Cs1": {"Vzz_1e21_V_per_m2": 6.46, "asymmetry": 0.89, "isotope": "133Cs", "quadrupole_coupling_size_MHz": 0.536, "highest_NQR_line_MHz": 0.105}, "Cs2": {"Vzz_1e21_V_per_m2": 6.44, "asymmetry": 0.7, "isotope": "133Cs", "quadrupole_coupling_size_MHz": 0.535, "highest_NQR_line_MHz": 0.109}, "In1": {"Vzz_1e21_V_per_m2": 1.95, "asymmetry": 0.64, "Vzz_axis": "at 79° to its shortest bond (to S)", "isotope": "115In", "quadrupole_coupling_size_MHz": 36.5, "highest_NQR_line_MHz": 5.87}, "In2": {"Vzz_1e21_V_per_m2": 1.96, "asymmetry": 0.67, "Vzz_axis": "at 79° to its shortest bond (to S)", "isotope": "115In", "quadrupole_coupling_size_MHz": 36.6, "highest_NQR_line_MHz": 5.88}, "S1": {"Vzz_1e21_V_per_m2": -10.4, "asymmetry": 0.58, "isotope": "33S", "quadrupole_coupling_size_MHz": 17.5, "highest_NQR_line_MHz": 9.25}, "S2": {"Vzz_1e21_V_per_m2": -10.5, "asymmetry": 0.59, "isotope": "33S", "quadrupole_coupling_size_MHz": 17.5, "highest_NQR_line_MHz": 9.26}, "S3": {"Vzz_1e21_V_per_m2": -10.1, "asymmetry": 0.63, "isotope": "33S", "quadrupole_coupling_size_MHz": 16.9, "highest_NQR_line_MHz": 9.01}, "S4": {"Vzz_1e21_V_per_m2": -9.74, "asymmetry": 0.75, "isotope": "33S", "quadrupole_coupling_size_MHz": 16.3, "highest_NQR_line_MHz": 8.91}, "S5": {"Vzz_1e21_V_per_m2": -10.5, "asymmetry": 0.59, "isotope": "33S", "quadrupole_coupling_size_MHz": 17.5, "highest_NQR_line_MHz": 9.26}}}, "ground_state": {"method": "r²SCAN+rVV10", "program": "dft", "energy_above_hull_meV_per_atom": 0, "magnetic_order": "none"}, "notes_on_the_results": {"notes": ["By Löwdin's projections, In1's p orbital along the axis of Vzz holds 0.51 electrons, and the two across it 0.53 each on average; In2's p orbital along the axis of Vzz holds 0.51 electrons, and the two across it 0.53 each on average. These counts move charge from anions to cations, so they compare only between sites with like neighbours, and to about 0.03 electron. In our tests an imbalance of under 0.2 electron followed the gradient poorly.", "Where the asymmetry is near 1, Vzz's sign and axis say little.", "The remaining notes are on the crystal's structure and ground state.", "Only estimates put some other structures of this formula higher, so one may still be lower. They rest partly on a stored DFT result in the DFT code's r²SCAN+rVV10, and partly on a structure that a learned potential relaxed, and DFT didn't."]}, "run_times": {"this_property": ["r²SCAN+rVV10 single point with electric field gradients (32 atoms, 48 k-points): 27 s on 16 vCPUs (AMD EPYC).", "r²SCAN+rVV10 single point (32 atoms, 48 k-points): 41 s on 16 vCPUs (AMD EPYC).", "Together these used 18 vCPU-minutes."]}}